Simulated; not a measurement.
{"formula": "CoPd4Pt4", "space_group": "I4/mmm", "property": "magnetic ground state among collinear orders", "method": {"name": "r²SCAN", "program": "dft", "known_error": "On metals of V to Ni other than oxides and halides in our tests, it told rightly whether a magnet has a net moment or is an antiferromagnet in 82 of 96, made strong magnets' net moments 14% too large on average, and gave moments to 13 of 22 that have no magnetic order. Its competing phases and elements may have used any of our builds. Put on one zero, their energies agreed within 0.13 meV per atom in nine of ten, but about one magnetic run in fifty ended in another state."}, "notes": ["The moments are spins alone, and a site's is that within a sphere whose radius is about 0.4 of its atom's shortest bond.", "The values with spin–orbit coupling rest on a further run, with no atom moved and the spins started along c. All the others leave it out.", "Moments that are too large can reverse the polarisation's sign, as they do in iron.", "r²SCAN puts the magnetic metals Cr, Fe and Co too low in energy beside many of their compounds, so one that has been made can seem unstable, most of all where that element is among its competing phases.", "In our tests r²SCAN made most magnetic metals' net moments too large, a few by over half. A weak moment can be several times too large, and even a large one may not be real."], "caution": "Some of these results are doubtful; see the notes after them.", "structure": {"cell": {"a": 8.252, "c": 3.911}, "sites": [["Co", "2a", 0, 0, 0], ["Pd", "8i", 0.3291, 0, 0], ["Pt", "8h", 0.337, 0.337, 0]], "relaxed_in": "r²SCAN", "starting_structure": "a calculated one from the Alexandria database"}, "values": {"magnetic_order": "ferromagnetic", "kind_of_order_is_decided_in_this_method": true, "net_moment_μB_per_formula_unit": 5.31, "magnetisation_T": 0.46, "site_moments_μB": {"Co": 2.34, "Pd": 0.37, "Pt": 0.43}, "spin_polarisation_at_fermi_level_percent": -38, "with_spin_orbit": {"sizes_of_spin_moments_μB": {"Co": 2.3, "Pd": 0.24, "Pt": 0.29}, "net_spin_moment_μB_per_formula_unit": 4.23}, "without_it_on_the_same_k_points": {"sizes_of_spin_moments_μB": {"Co": 2.32, "Pd": 0.29, "Pt": 0.33}, "net_spin_moment_μB_per_formula_unit": 4.59}, "list_of_orders": [{"order": "parallel spins", "energy_meV_per_magnetic_atom": 0}, {"order": "spins opposed in none of the Co–Co pairs at 3.90 Å and 1/4 at 6.16 Å", "energy_meV_per_magnetic_atom": 42}, {"order": "spins opposed in none of the Co–Co pairs at 3.90 Å and half at 6.16 Å", "energy_meV_per_magnetic_atom": 72}, {"order": "spins opposed in none of the Co–Co pairs at 3.90 Å and all at 6.16 Å", "energy_meV_per_magnetic_atom": 83}, {"order": "spins opposed in all of the Co–Co pairs at 3.90 Å and half at 6.16 Å", "energy_meV_per_magnetic_atom": 89}]}, "ground_state": {"method": "r²SCAN", "program": "dft", "energy_above_hull_meV_per_atom": 18}, "notes_on_the_results": {"notes": ["By their coarse meshes of k-points, the list's energies can be several meV off.", "The polarisation is averaged over about 0.1 eV, and is negative since it favours the minority spin.", "This is the lowest state found from seven collinear starts. The list's distances and energies, per Co, are from rougher runs with fewer k-points, on the structure relaxed from parallel spins. With the two compared states relaxed and with the full k-points, the best other state of short period (spins opposed in none of the pairs at 3.90 Å and half at 6.16 Å) lies 58 meV per Co higher. An order that turns over less often, as with two layers up and two down, or unevenly, as with one spin in four, lies closer to parallel spins, at +42 meV per Co in the rougher runs, but isn't counted as the best other state. The list leaves out the state without moments, which lies at +1261."]}}